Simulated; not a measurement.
{"formula": "Y3Fe2Ni4", "space_group": "C2/m", "property": "relaxed structure and formation energy", "method": {"name": "r²SCAN", "program": "dft", "known_error": "On magnetic metals in our tests, it missed measured formation enthalpies by 0.08 eV per atom and volumes by 2% on average. Its competing phases and elements may have used any of our builds. Put on one zero, their energies agreed within 0.13 meV per atom in nine of ten, but about one magnetic run in fifty ended in another state."}, "notes": ["A learned potential took the relaxation's first steps, and DFT finished it. No distortion of lower symmetry was looked for, except any that an order of spins or orbitals brings, so the crystal may be unstable against one.", "The hull is built from a list of measured and predicted phases of these elements, in the same method. Most of those were relaxed by a learned potential and then loosely by DFT, which in a few left the potential's cell as it was.", "In our tests the cohesive energies of 22 transition metals missed by 0.4 eV per atom on average, and a compound carries its elements' errors in proportion.", "The states at the Fermi level are averaged over about 0.1 eV.", "A label such as Y1 counts that element's sites, in the structure's order.", "Our list of phases has no other structure of this formula, so none was compared.", "r²SCAN puts the magnetic metals Cr, Fe and Co too low in energy beside many of their compounds, so one that has been made can seem unstable, most of all where that element is among its competing phases. In our tests, the formation energies of CoSb, Co₂P, Zr₂Co, HfCo₂, FeGe, FeSi and Cr₃Si lay about 0.1 to 0.2 eV per atom above measured ones, but those of Pt's alloys with Cr or Fe (CrPt₃, FePt, FePt₃ and Fe₃Pt) lay about as far below.", "r²SCAN can give a metal moments that are too large, or that the real one lacks, and can choose the wrong order."], "values": {"formation_energy_eV_per_atom": -0.25, "energy_above_hull_meV_per_atom": 42, "cohesive_energy_eV_per_atom": 4.73, "band_gap_eV": 0.0, "states_at_fermi_level_per_eV_per_atom": 0.66, "unenhanced_sommerfeld_coefficient_mJ_per_K2_per_mol_of_atoms": 1.56, "density_g_per_cm3": 6.51, "volume_Å3_per_atom": 17.39, "magnetic_order": "antiferromagnetic", "kind_of_order_is_decided_in_this_method": true, "net_moment_μB_per_formula_unit": 0.0, "dimensions_of_bonding": 3, "is_polar": false, "nearest_neighbours_Å": {"Fe–Ni": 2.37, "Y–Ni": 2.76}, "neighbours": {"Y1": "8 Ni (2 at 2.77, 4 at 3.05 and 2 at 3.16 Å), 6 Fe (4 at 3.30 and 2 at 3.40 Å) and 4 Y at 3.70 Å", "Y2": "6 Ni at 2.76 to 2.98 Å, 4 Fe (1 at 3.02, 2 at 3.22 and 1 at 3.25 Å) and 5 Y (1 at 3.38, 2 at 3.52 and 2 at 3.70 Å)", "Fe": "5 Ni (2 at 2.37, 2 at 2.39 and 1 at 2.41 Å) and 7 Y at 3.02 to 3.40 Å [icosahedron]", "Ni1": "2 Fe at 2.39 Å, 2 Ni at 2.59 and 2.65 Å and 6 Y at 2.83 to 3.16 Å", "Ni2": "3 Fe (2 at 2.37 and 1 at 2.41 Å), 3 Ni (2 at 2.45 and 1 at 2.59 Å) and 4 Y (1 at 2.76, 1 at 2.77 and 2 at 3.05 Å)"}, "shortest_distances_of_other_pairs_Å": {"Fe–Fe": 3.99}, "lowest_mixture_of_other_formulas": [{"formula": "YNi", "space_group": "Pnma", "share_of_atoms": 0.497, "formation_energy_eV_per_atom": -0.374, "structure_is_from": "the Materials Project"}, {"formula": "Y15Ni32", "space_group": "F-43m", "share_of_atoms": 0.266, "formation_energy_eV_per_atom": -0.371, "structure_is_from": "the Materials Project"}, {"formula": "Fe15Ni", "space_group": "Pm-3m", "share_of_atoms": 0.237, "formation_energy_eV_per_atom": -0.029, "structure_is_by_analogy": true}], "energy_above_that_mixture_meV_per_atom": 42}, "structure": {"cell": {"a": 9.804, "b": 3.993, "c": 8.09, "beta": 98.78}, "sites": [["Y", "2a", 0, 0, 0], ["Y", "4i", 0.3748, 0, 0.6223], ["Fe", "4i", 0.3259, 0, 0.2164], ["Ni", "4i", 0.0891, 0, 0.6411], ["Ni", "4i", 0.2637, 0, 0.9165]], "relaxed_in": "r²SCAN", "before_relaxation": {"source": "a calculated one from the Alexandria database", "space_group": "C2/m", "cell": {"a": 9.835, "b": 4.038, "c": 8.058, "beta": 100.64}, "sites": [["Y", "2a", 0, 0, 0], ["Y", "4i", 0.376, 0, 0.6242], ["Fe", "4i", 0.3222, 0, 0.2221], ["Ni", "4i", 0.0868, 0, 0.6377], ["Ni", "4i", 0.2641, 0, 0.918]]}}, "notes_on_the_results": {"notes": ["The formation energy is relative to hcp Y (ferromagnetic in r²SCAN, unlike the real metal; the moments lower that metal by about 40 meV per Y atom), ferromagnetic bcc Fe and ferromagnetic fcc Ni."]}, "run_times": {"relaxation_and_ground_state": ["The learned potential PET-OMat, first guess at the structure, which DFT may not use (9 atoms): 6 s on 4 vCPUs (AMD EPYC).", "r²SCAN single point, 5 runs (9 atoms): from 15 s (200 k-points, light settings) to 38 s (200 k-points, spin-polarised, light settings) on 4 vCPUs (AMD EPYC), summing to 2.0 min.", "r²SCAN single point, 16 runs (spin-polarised): from 9 s (9 atoms, 240 k-points, light settings) to 82 s (18 atoms, 375 k-points) on 16 vCPUs (AMD EPYC), summing to 6.2 min.", "r²SCAN relaxation, 2 runs (spin-polarised): 20 s (9 atoms, 240 k-points, 5 steps) and 84 s (18 atoms, 135 k-points, 6 steps) on 16 vCPUs (AMD EPYC).", "r²SCAN single point with band energies (18 atoms, 375 k-points, bands at 225 k-points, spin-polarised): 2.8 min on 16 vCPUs (AMD EPYC).", "Together these used 3.0 vCPU-hours."]}}